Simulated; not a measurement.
{"film": "amorphous In–Zn oxide (In:Zn = 1:1)", "defect": "an oxygen vacancy", "series": "Oxygen vacancies in amorphous In–Zn oxide (In:Zn = 1:1), from site to site", "method": "Plane-wave PAW DFT in our DFT code, at the one k-point (¼, ¼, ¼) and at the film's own fixed lattice. r²SCAN found the structures, with the middle of a smooth cutoff at 330 eV in the searches and then at 540 eV. HSE06, DD-PBE0 and HISS are single points at those structures, at 510 eV. DD-PBE0 has 1/ε∞ = 0.248 of exact exchange, by the film's calculated ε∞, and HISS is a double range-separated hybrid. An even number of electrons was relaxed without spin, and then tested for a lower magnetic state in r²SCAN, but in the hybrids only at saddles with a narrow gap. \"HSE06, relaxed\" is no single point, but has each structure converged again in HSE06. At each charge DFT relaxed starting structures about the site, and for a full shell that stayed there a learned potential proposed more. The lowest form at the site was taken, which needn't be the lowest in the cell. Where hops were searched, it then settled, step by step, into any lower minimum that it reaches with its electrons kept, either over less than 0.2 eV or, if that minimum is no hop away, by a way no higher than its lowest hop. Values are for the settled form unless they say otherwise. A vacancy lies at that O site of the perfect film which is left over when all O are matched to those by the least movement, so it can move while trapped electrons stay on some of the same metals. An ionised one often settles at another site, and its main level then includes that move. Annealing, which wasn't done, would let an ionised one find lower sites and the glass close up further about it, and so raise its levels. A formation energy has the Fermi level at the conduction edge, counts O from ½O₂ and H from ½H₂ at rest, and has Kumagai and Oba's correction for a charge's images. A level (q/q′) is the Fermi level at which those charges tie. Levels are counted from the same method's conduction edge in the perfect cell, with its atoms at rest, so a negative one is in the gap and a positive one in the band. That edge is at Γ, from a 2×2×2 mesh. Electrons that spread over more than a quarter of the atoms are the band's, and give no value. Atoms' shares and charges, lengths and harmonic wavenumbers are r²SCAN's. A free energy adds the ideal gas and three modes for each atom that comes or goes, and no other change in the film's vibrations or edges. To see whether the glass itself had relaxed, each full shell's form was undone, with any missing O put back in the best of up to 25 holes. A form one hop away wasn't, and may include such a gain. It's the end of one of the lowest few hops, and others may end lower. In, Ga and Zn count as bonded to O within 2.65, 2.35 and 2.5 Å, and to H within 2.45, 2.2 and 2.25. A bond to O is broken or made if it passes that by 0.15 Å on both sides. Coordinates are in Å from the O, the vacant site, the H or the middle of two H.", "film's_making": "The film is modelled by 7 cubic, periodic and stoichiometric cells of 162 atoms, with no surface and no hydrogen of their own. A learned potential cooled each from a melt, at 10 K/ps from 1,900 to 700 K, at no pressure. 5 more of this film's cells were dropped for beginning to crystallise. r²SCAN relaxed the cells to zero pressure, though a cube keeps a shear stress of about 1 GPa, and aged them: it put a vacancy (neutral, and +2) or a proton at each O, or a hydride beside each metal atom, relaxed, undid that and relaxed again, and kept any form that was over 0.04 eV lower with no O–O or metal–metal bond. A wider search can still find lower ones. A sputtered or ALD film isn't made so, and its structure may differ.", "known_errors": "At 34 sites r²SCAN's search was repeated with twice the effort and another seed. Of their 60 forms, 49 kept their energy within 0.05 eV. Seven came out lower, by up to 0.4 eV (about 30% of r²SCAN's gap), and four higher, by up to 0.75. Forms in five compositions were relaxed again in cells eight times as large, in r²SCAN at the lower cutoff and with no new search. Some bare vacancies then gave their electrons to the band, and fell by 0.4 to 1.5 eV (30% of r²SCAN's gap or more), so the small cell can hold forms that a film wouldn't. They were all three neutral ones whose filled level lay within 0.3 eV of the conduction edge, three of 13 from there to 0.7, and seven of nine at +1 within 0.6, but none of 13 deeper forms. With electrons kept at the defect, 39 levels moved by 0.05 eV (root mean square; 4% of that gap), and 81 formation energies by 0.06, but 20 others, in which more than five atoms move over 0.5 Å, by 0.18 (15%). At the same structures, 16 r²SCAN levels differed in VASP by 0.04 eV, and 40 formation energies by 0.07 (root mean squares; 3 and 5% of the gap). From each method's conduction edge, 29 levels lay on average 0.57 eV higher in r²SCAN than in the RPA with G₀W₀'s edge, and 0.40 higher in HSE06 (19 and 14% of G₀W₀'s gap). DD-PBE0's and HISS's differed from the RPA's by 2 and 5% of it (root mean squares), though their gaps are 17% wider. Where the ionised vacancy barely stays at its site, how far it settles depends on the search. ", "lab_check": "We found no measured thermodynamic level or formation energy of this defect in an amorphous film, so those and their trends with composition are unchecked. In crystalline ZnO, each method makes the vacancy deep, with no stable +1 charge, as is observed. Its filled level's depth there was 32% (1.0 eV) less than its absorption peak's energy in HSE06, which misses our bar of 0.8 eV, and 9 to 11% less in DD-PBE0 and HISS. With no bar set, 53 neutral vacancies' filled levels in amorphous InGaZnO₄ were compared with the mean optical depths of states in two sorts of transistor, which were put down to vacancies only by comparison with DFT. On average HSE06's were 17 and 31% too shallow, DD-PBE0's 36 and 13% too deep, and HISS's within 15%. HSE06's gap of amorphous InGaZnO₄ is 21% under measured ones, and DD-PBE0's and HISS's are 8 to 9% over.", "cell": {"atoms": "In36 Zn36 O90", "side_Å": 12.77, "film's_density_g/cm³": 6.32}, "site": "cell 2, site 75 (In3Zn), an O that was chosen at random, apart from its cell's others", "that_O_in_the_perfect_film": {"its_metals_(and_how_many_O_each_has)": "Zn at 1.93 Å (4 O), In at 2.13 Å (6 O), In at 2.25 Å (6 O), In at 2.50 Å (6 O)", "Bader_charge_e": -1.28, "electron's_potential_energy_over_the_mean_at_O_eV": 0.11, "atoms_within_3.5_Å_xyz": "O 0.00 0.00 0.00; Zn -0.19 1.26 -1.45; In -1.86 0.05 1.04; In 1.05 -1.94 -0.45; In 2.21 1.08 0.44; Zn 1.07 -1.00 2.38; O 2.63 -0.97 0.71; O 1.80 1.74 -1.48; O 0.35 -2.61 1.43; O -1.03 2.03 1.97; O 1.61 -1.12 -2.37; O -0.85 -2.66 -1.43; O 1.73 0.92 2.49; O -3.00 0.41 -0.93; O -0.87 -0.76 3.02; O -1.10 2.92 -1.17; Zn -0.08 -1.53 -3.13"}, "cell's_gap_eV": {"r²SCAN": 0.89, "HSE06": 2.0, "DD-PBE0": 2.66, "HISS": 2.88, "HSE06, relaxed": 2.04}, "calculated_static_permittivity_in_the_correction": 14.6, "charges": [{"charge": "+2", "starting_structures": "29, of which 4 went to another place or bonding", "film's_change": {"furthest_move": "O by 1.16 Å", "move_over_0.5_Å": "1 O and 2 Zn", "bonds_broken": "1 In–O and 4 Zn–O", "bonds_made": "1 In–O and 3 Zn–O"}, "atoms_within_3.5_Å_xyz": "Zn -0.53 1.20 -1.60; O -1.94 0.00 -0.97; In -2.09 -0.03 1.15; O 1.44 1.66 -1.24; In 1.16 -2.23 -0.49; In 2.37 1.14 0.54; O 2.46 -0.97 0.67; Zn 1.02 -1.00 2.37; O -1.13 1.78 1.80; O 0.26 -2.57 1.37; O 1.60 -1.14 -2.28; O 1.68 0.91 2.51; O -0.78 -2.74 -1.44; O -0.94 -0.77 2.98; Zn -0.86 3.12 0.60; O -1.23 2.97 -1.27", "formation_energy_eV": {"r²SCAN": 2.42, "HSE06": 2.44, "DD-PBE0": 3.05, "HISS": 3.35, "HSE06, relaxed": 2.48}, "of_which_the_images'_correction_in_r²SCAN_eV": 0.35, "a_lower_form_one_hop_away": {"hop": "the vacancy moves", "barrier_in_r²SCAN_eV": 0.31, "formation_energy_eV": {"r²SCAN": 2.28, "HSE06": 2.44, "DD-PBE0": 3.05, "HISS": 3.54, "HSE06, relaxed": 2.47}}}, {"charge": "+1", "starting_structures": "3, of which 3 gave electrons to the conduction band", "no_form": "r²SCAN found none here, and the hybrids weren't tried."}, {"charge": "0", "starting_structures": "39, of which 9 gave electrons to the conduction band", "trapped_electrons": {"of_the_highest_filled_level": "In with 3 O has 20% (and gains 0.71 e), Zn with 3 O has 16% (and gains 0.38 e)", "closest_of_those_metals": "In–Zn at 2.74 Å, against 3.23 in the perfect film"}, "film's_change": {"furthest_move": "Zn by 0.65 Å", "move_over_0.5_Å": "1 Zn", "bonds_broken": "1 In–O and 2 Zn–O", "bonds_made": "1 Zn–O"}, "atoms_within_3.5_Å_xyz": "Zn -0.32 1.13 -1.31; In -1.92 0.03 0.62; In 1.19 -2.16 -0.44; O 1.62 1.68 -1.28; In 2.37 1.14 0.56; O 2.56 -0.95 0.68; Zn 1.04 -0.96 2.44; O 0.36 -2.54 1.43; O 1.59 -1.15 -2.29; O -0.85 1.99 2.12; O -0.75 -2.73 -1.38; O 1.77 0.92 2.54; O -1.17 2.89 -1.15; Zn -0.84 3.14 0.71; O -0.81 -0.83 3.19; Zn -0.12 -1.57 -3.05; O -0.08 1.18 -3.25; O -3.28 0.44 -1.14", "trapped_electrons'_Kohn–Sham_level_eV": {"r²SCAN": -0.38, "HSE06": -0.92, "DD-PBE0": -1.56, "HISS": -1.4, "HSE06, relaxed": -1.04}, "formation_energy_eV": {"r²SCAN": 3.57, "HSE06": 3.24, "DD-PBE0": 3.26, "HISS": 3.59, "HSE06, relaxed": 3.24}}], "level_(+2/0)_from_the_conduction_edge_eV": {"r²SCAN": 0.58, "HSE06": 0.4, "DD-PBE0": 0.11, "HISS": 0.12, "HSE06, relaxed": 0.38}, "that_level_with_the_lower_forms_one_hop_away_eV": {"r²SCAN": 0.64, "HSE06": 0.4, "DD-PBE0": 0.1, "HISS": 0.02, "HSE06, relaxed": 0.39}, "stable_charge_at_the_conduction_edge,_before_any_hop": {"r²SCAN": "+2", "HSE06": "+2", "DD-PBE0": "+2", "HISS": "+2", "HSE06, relaxed": "+2"}, "those_methods_agree_on_it": true, "note_on_the_runs": "A run of rough relaxations has up to four, with the time of all and the steps of the longest.", "run_times": ["rough r²SCAN relaxations of a search, in our DFT code, 24 runs (161 to 162 atoms): 49 to 408 s each on 8 vCPUs (AMD EPYC).", "relaxations with a learned potential, and not DFT, 2 runs (161 atoms): 5 to 6 s each on one shared H100.", "r²SCAN relaxation and single point, in our DFT code, 5 runs (161 to 162 atoms): 215 to 272 s each on 8 vCPUs (AMD EPYC).", "single points in HSE06, DD-PBE0, HISS, with the search for lower states, in our DFT code, 3 runs (161 to 162 atoms): 37 to 70 s each on one H200.", "HSE06 relaxation and single point, in our DFT code, 3 runs (161 to 162 atoms): 26 to 30 s each on one H200.", "the molecule O₂ in each method, in our DFT code (2 atoms): 44 s on one H200.", "r²SCAN force constants by finite differences, in our DFT code (162 atoms): 212 s on 8 vCPUs (AMD EPYC).", "single points in r²SCAN, HSE06, DD-PBE0, HISS, with the search for lower states, in our DFT code (162 atoms): 122 s on one H200.", "single points in HSE06, with the search for lower states, in our DFT code (162 atoms): 38 s on one H200."]}